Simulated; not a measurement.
{"series": "Ions by the loss of NEt2 from Ga(NEt2)X2, in the gas", "what_changes": "the ligand X", "about": "These values are gathered from the members' own records, and the series may have further members that aren't given here. A pair of members is compared in the methods that have both. The methods disagree on it if two put it in opposite orders, each by more than any stated margin, and it's otherwise too close to tell if one is within that margin. Signs are counted likewise. A percentage is null where the mean size is within the margin. Agreement between methods doesn't show that they're right.", "quantities": [{"quantity": "the threshold at 0 K of dissociative attachment, with the electron on what is lost, in eV", "methods_and_checks": ["A threshold is the least energy that an electron has to bring for the parts at rest, with no barrier or resonance calculated, and a negative one means that the step gives out energy. Single points in PySCF, in a triple-zeta basis with diffuse functions (quadruple zeta for CCSD(T)), on ωB97X-D3(BJ) structures, with a shared spin–orbit shift and, unless the value is vertical, zero-point energy. A member may never have been made. Each ion has the lowest form that any start reached. Other isomers weren't searched for, and may lie lower. Thresholds of attachment aren't checked against measurements."], "members": [{"member": "e⁻ + GaH2(NEt2) → GaH2 + NEt2⁻ (X = H)", "ωB97M-V": 2.69, "PBE0-D3(BJ)": 2.66, "r²SCAN-D4": 2.56, "B2GP-PLYP-D3(BJ)": 2.82, "CCSD(T)": 2.8}, {"member": "e⁻ + GaMe2(NEt2) → GaMe2 + NEt2⁻ (X = Me)", "ωB97M-V": 2.7, "PBE0-D3(BJ)": 2.64, "r²SCAN-D4": 2.53, "B2GP-PLYP-D3(BJ)": 2.8}, {"member": "e⁻ + GaCl2(NEt2) → GaCl2 + NEt2⁻ (X = Cl)", "ωB97M-V": 2.45, "PBE0-D3(BJ)": 2.4, "r²SCAN-D4": 2.27, "B2GP-PLYP-D3(BJ)": 2.58}], "agreement": {"margin": 0.05, "all methods": {"on_each_member's_sign": {"agree": 3, "disagree": 0}, "on_each_pair's_order": {"agree": 2, "disagree": 0, "too_close_to_tell": 1}}, "PBE0-D3(BJ) against ωB97M-V": {"on_each_member's_sign": {"agree": 3, "disagree": 0}, "on_each_pair's_order": {"agree": 2, "disagree": 0, "too_close_to_tell": 1}, "mean_difference": -0.0467, "mean_absolute_difference_as_percent_of_the_mean_size": 1.8, "mean_absolute_difference_in_changes_between_members_as_percent_of_their_mean_size": 12.0}, "r²SCAN-D4 against ωB97M-V": {"on_each_member's_sign": {"agree": 3, "disagree": 0}, "on_each_pair's_order": {"agree": 2, "disagree": 0, "too_close_to_tell": 1}, "mean_difference": -0.16, "mean_absolute_difference_as_percent_of_the_mean_size": 6.1, "mean_absolute_difference_in_changes_between_members_as_percent_of_their_mean_size": 20.0}, "B2GP-PLYP-D3(BJ) against ωB97M-V": {"on_each_member's_sign": {"agree": 3, "disagree": 0}, "on_each_pair's_order": {"agree": 2, "disagree": 0, "too_close_to_tell": 1}, "mean_difference": 0.12, "mean_absolute_difference_as_percent_of_the_mean_size": 4.6, "mean_absolute_difference_in_changes_between_members_as_percent_of_their_mean_size": 12.0}}}, {"quantity": "the threshold at 0 K of dissociative ionisation, in eV", "methods_and_checks": ["A threshold is the least energy that an electron has to bring for the parts at rest, with no barrier or resonance calculated, and a negative one means that the step gives out energy. Single points in PySCF, in a triple-zeta basis with diffuse functions (quadruple zeta for CCSD(T)), on ωB97X-D3(BJ) structures, with a shared spin–orbit shift and, unless the value is vertical, zero-point energy. A member may never have been made. Each ion has the lowest form that any start reached. Other isomers weren't searched for, and may lie lower. The check that follows covers only the members that are marked as within it. On 16 measured thresholds of dissociative ionisation (of halomethanes, three hydrides and three carbonyls), ωB97M-V is off by a mean of 0.25 eV (2.1%), which passes the limit of 3% that was set beforehand, as do its trends."], "members": [{"member": "e⁻ + GaH2(NEt2) → GaH2⁺ + NEt2 + 2 e⁻ (X = H)", "ωB97M-V": 10.31, "PBE0-D3(BJ)": 10.28, "r²SCAN-D4": 10.32, "B2GP-PLYP-D3(BJ)": 10.44, "CCSD(T)": 10.54}, {"member": "e⁻ + GaMe2(NEt2) → GaMe2⁺ + NEt2 + 2 e⁻ (X = Me)", "ωB97M-V": 9.25, "PBE0-D3(BJ)": 9.13, "r²SCAN-D4": 9.14, "B2GP-PLYP-D3(BJ)": 9.34}, {"member": "e⁻ + GaCl2(NEt2) → GaCl2⁺ + NEt2 + 2 e⁻ (X = Cl)", "ωB97M-V": 11.23, "PBE0-D3(BJ)": 11.16, "r²SCAN-D4": 11.14, "B2GP-PLYP-D3(BJ)": 11.35}], "agreement": {"margin": 0.05, "all methods": {"on_each_member's_sign": {"agree": 3, "disagree": 0}, "on_each_pair's_order": {"agree": 3, "disagree": 0}}, "PBE0-D3(BJ) against ωB97M-V": {"on_each_member's_sign": {"agree": 3, "disagree": 0}, "on_each_pair's_order": {"agree": 3, "disagree": 0}, "mean_difference": -0.0733, "mean_absolute_difference_as_percent_of_the_mean_size": 0.7, "mean_absolute_difference_in_changes_between_members_as_percent_of_their_mean_size": 4.5}, "r²SCAN-D4 against ωB97M-V": {"on_each_member's_sign": {"agree": 3, "disagree": 0}, "on_each_pair's_order": {"agree": 3, "disagree": 0}, "mean_difference": -0.0633, "mean_absolute_difference_as_percent_of_the_mean_size": 0.7, "mean_absolute_difference_in_changes_between_members_as_percent_of_their_mean_size": 6.1}, "B2GP-PLYP-D3(BJ) against ωB97M-V": {"on_each_member's_sign": {"agree": 3, "disagree": 0}, "on_each_pair's_order": {"agree": 3, "disagree": 0}, "mean_difference": 0.113, "mean_absolute_difference_as_percent_of_the_mean_size": 1.1, "mean_absolute_difference_in_changes_between_members_as_percent_of_their_mean_size": 2.0}}}, {"quantity": "the threshold at 0 K of dissociative attachment, with the electron on what remains, in eV", "methods_and_checks": ["A threshold is the least energy that an electron has to bring for the parts at rest, with no barrier or resonance calculated, and a negative one means that the step gives out energy. Single points in PySCF, in a triple-zeta basis with diffuse functions (quadruple zeta for CCSD(T)), on ωB97X-D3(BJ) structures, with a shared spin–orbit shift and, unless the value is vertical, zero-point energy. A member may never have been made. Each ion has the lowest form that any start reached. Other isomers weren't searched for, and may lie lower. Thresholds of attachment aren't checked against measurements."], "members": [{"member": "e⁻ + GaH2(NEt2) → GaH2⁻ + NEt2 (X = H)", "ωB97M-V": 2.17, "PBE0-D3(BJ)": 2.12, "r²SCAN-D4": 2.06, "B2GP-PLYP-D3(BJ)": 2.41, "CCSD(T)": 2.34}, {"member": "e⁻ + GaMe2(NEt2) → GaMe2⁻ + NEt2 (X = Me)", "ωB97M-V": 2.38, "PBE0-D3(BJ)": 2.34, "r²SCAN-D4": 2.25, "B2GP-PLYP-D3(BJ)": 2.53}, {"member": "e⁻ + GaCl2(NEt2) → GaCl2⁻ + NEt2 (X = Cl)", "ωB97M-V": 0.0, "PBE0-D3(BJ)": 0.0, "r²SCAN-D4": -0.07, "B2GP-PLYP-D3(BJ)": 0.21}], "agreement": {"margin": 0.05, "all methods": {"on_each_member's_sign": {"agree": 2, "disagree": 1}, "on_each_pair's_order": {"agree": 3, "disagree": 0}}, "PBE0-D3(BJ) against ωB97M-V": {"on_each_member's_sign": {"agree": 2, "disagree": 0, "too_close_to_tell": 1}, "on_each_pair's_order": {"agree": 3, "disagree": 0}, "mean_difference": -0.03, "mean_absolute_difference_as_percent_of_the_mean_size": 2.0, "mean_absolute_difference_in_changes_between_members_as_percent_of_their_mean_size": 2.1}, "r²SCAN-D4 against ωB97M-V": {"on_each_member's_sign": {"agree": 2, "disagree": 0, "too_close_to_tell": 1}, "on_each_pair's_order": {"agree": 3, "disagree": 0}, "mean_difference": -0.103, "mean_absolute_difference_as_percent_of_the_mean_size": 6.8, "mean_absolute_difference_in_changes_between_members_as_percent_of_their_mean_size": 2.5}, "B2GP-PLYP-D3(BJ) against ωB97M-V": {"on_each_member's_sign": {"agree": 2, "disagree": 0, "too_close_to_tell": 1}, "on_each_pair's_order": {"agree": 3, "disagree": 0}, "mean_difference": 0.2, "mean_absolute_difference_as_percent_of_the_mean_size": 13.2, "mean_absolute_difference_in_changes_between_members_as_percent_of_their_mean_size": 3.8}}}]}